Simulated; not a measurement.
{"formula": "TaMn3", "space_group": "R-3m", "property": "Bader charges", "method": {"name": "r²SCAN, with Bader's analysis of the density", "program": "our DFT code", "known_error": "In our tests on over 100 crystals, our DFT code's and VASP's mean charges of an element differed by 0.01 e in the median, and by about 0.3 e at most, in perchlorates, where our DFT code's match a calculation with all the electrons."}, "notes": ["Sites are numbered by element in the order of the structure's list, and are given only where an element's atoms differ by 0.05 e or more.", "A range is over the atoms of one site, which the magnetic order or its distortion makes unlike.", "A Bader charge is not an oxidation state: in a salt it's usually smaller, and in an alloy it also counts how the atoms share the space.", "Our own script averages the atoms' charges, and gives any maximum of the density on a bond between two like atoms of a non-metal or metalloid to those atoms.", "Electrons between the atoms, as in an electride, count as an atom's unless the density has a maximum there.", "The values leave out spin–orbit coupling.", "The remaining notes are on the crystal's structure and ground state.", "A non-collinear magnetic order, of which none was calculated, may be lower.", "r²SCAN can give a metal moments that are too large, or that the real one lacks, and can choose the wrong order."], "caution": "The crystal's structure or ground state is in some doubt; see the notes after the results.", "structure": {"cell": {"a": 4.924, "c": 23.89}, "sites": [["Ta", "3a", 0, 0, 0], ["Ta", "6c", 0, 0, 0.1407], ["Mn", "3b", 0, 0, 0.5], ["Mn", "6c", 0, 0, 0.3367], ["Mn", "18h", 0.1615, 0.8385, 0.2481]], "relaxed_in": "r²SCAN", "starting_structure": "a calculated one from the Alexandria database"}, "values": {"mean_charges_e": {"Ta": 0.77, "Mn": -0.26}, "charges_of_unlike_sites_e": {"Ta1": 0.87, "Ta2": 0.72, "Mn1": -0.26, "Mn2": -0.22, "Mn3": {"from": -0.28, "to": -0.23}}, "mean_basin_volumes_Å3": {"Ta": 16.6, "Mn": 13.0}}, "ground_state": {"method": "r²SCAN", "program": "our DFT code", "energy_above_hull_meV_per_atom": 138, "magnetic_order": "antiferromagnetic"}, "notes_on_the_results": {"notes": ["The remaining notes are on the crystal's structure and ground state.", "Another structure of this formula, one built by analogy with a form of TaNi₃, in space group Pmmn, lies 9 meV per atom below the crystal.", "In its magnetic order, a distortion strains the crystal by up to 1.3% and shifts atoms by up to 0.08 Å, which is averaged out in the structure that is given."]}, "run_times": {"this_property": ["Our DFT code, r²SCAN single point with Bader charges (24 atoms, 270 k-points, spin-polarised): 2.8 min on 16 vCPUs (Intel Xeon)."]}}